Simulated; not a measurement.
{"material": "Pnnm Pd₂B(010) on P2₁/c Co₂Al₉(001)", "family": "joints between two conductors", "design": {"substrate": "Co2Al9", "film": "Pd2B", "fit": 1}, "method": "One abrupt interface between two stoichiometric slabs in vacuum, at 0 K, with the film strained to the substrate. Each crystal was relaxed beforehand in r²SCAN+rVV10 in VASP. The learned potential PET-MAD ranked its faces and endings, and with D3 chose the arrangement, and but for a ferromagnet set the film's thinning and inner displacements and each slab's far face, which DFT holds as they are. r²SCAN+rVV10 in our DFT code (PAW, 480 eV, dipole correction) relaxed up to 6 Å on each side of the interface, and the same atoms of each slab alone, for up to three pairs of endings. The values are those of the pair with the highest work of separation less what its two cuts cost in the potential.", "check_against_measurements": {"summary": "The works were compared with published values for 30 pairs. The 6 pairs of solid elements, whose values rest on estimated surface energies, were 0.27 J/m² off (root mean square), but the 24 of a metal on a carbide, nitride or boride, mostly measured as liquid drops and then raised by 28% (the median by which the solid metals' calculated surface energies exceed their liquids' measured surface tensions), were 1.3 J/m² too high on average, and their differences hardly beat predicting none (1.15 against 1.26 J/m²). The work functions of 41 faces, nearly all of elements, were 0.31 eV off, and 0.11 eV too low on average. Works between other compounds, and the distance, are unchecked. About a fifth of the library was added after this comparison: most of its magnets, ordered alloys and semimetals, every crystal of over 24 atoms, and those with Pr, Nd or a noble gas.", "properties": {"work of separation": {"bar": "missed, with an error in a change of 1.18 J/m², against a bar of 0.45 and 1.44 for predicting no change", "least_change_taken_as_resolved": "1.45 J/m²"}, "contact potential": {"bar": "missed, with an error in a change of 0.41 eV, against a bar of 0.30 and 0.82 for predicting no change", "least_change_taken_as_resolved": "0.45 eV"}}}, "warnings": ["Nothing tests whether the two crystals would react, or whether this interface could be grown. Other faces, endings or oxygen contents can give very different values."], "caution": "Some of these results are doubtful; see the notes after them.", "substrate": {"formula": "Co2Al9", "space_group": "P2_1/c", "lattice_lengths_A": [6.127, 6.216, 8.448], "face": "(001)", "cells_in_the_ending": 1, "outer_planes_before_relaxing": "Co, Al₂ at 0.5 Å, Al₂ at 0.9 Å, Co at 1.4 Å", "bare_work_function_eV": 4.41}, "film": {"formula": "Pd2B", "space_group": "Pnnm", "lattice_lengths_A": [4.702, 5.133, 3.137], "face": "(010)", "cells_in_the_ending": 1, "outer_planes_before_relaxing": "Pd, B at 0.8 Å, Pd at 1.6 Å, Pd at 2.6 Å", "bare_work_function_eV": 4.54}, "fit": "8 cells of Pd₂B(010) on 3 of Co₂Al₉(001), with [001] along [010], in 114.2 Å² and 219 atoms; the film is strained by −0.9% and −2.3% in the plane and +2.6% along its normal", "values": {"work_of_separation_J_per_m2": 3.42, "shortest_distance_across_A": 2.0, "contact_potential_eV": 0.13}, "standard_errors": {}, "definitions": {"work_of_separation_J_per_m2": "The energy to part the interface into two relaxed slabs, with the film still strained.", "shortest_distance_across_A": "The shortest distance between an atom of the substrate and one of the film.", "contact_potential_eV": "The film's work function less the substrate's, on the bare faces that join."}, "search": ["the learned potential PET-MAD, with D3's dispersion, relaxed 32 placings of 2 pairs of endings, and has a work of separation of 3.61 J/m² for this one", "Co₂Al₉ ends, before relaxing and in one cell of its face, in Co, Al₂ at 0.5 Å, Al₂ at 0.9 Å, Co at 1.4 Å", "Pd₂B ends, before relaxing and in one cell of its face, in Pd, B at 0.8 Å, Pd at 1.6 Å, Pd at 2.6 Å"], "other_endings": ["in the same DFT with Co₂Al₉ ending in Al, Al₃ at 0.4 Å, Al at 0.7 Å, Co at 1.8 Å, which ranks 0.39 J/m² behind: contact potential +0.40 eV and work of separation 3.03 J/m²"], "bonding": "shortest distance across 2.00 Å (B–Co, the film's atom first); contacts within 1.17 times their covalent radii and 0.7 Å of both atoms' shortest: B–Co 4.4 per nm² at 2.00–2.34 Å, B–Al 3.5 per nm² at 2.26–2.36 Å, Pd–Al 29.8 per nm² at 2.42–3.04 Å, Pd–Co 7.9 per nm² at 2.59–3.05 Å", "structure": {"cell_A": [[0.0, 6.216, 0.0], [-18.381, 0.0, 0.0], [0.0, 0.0, 38.4]], "symbols": "Al Al Al Al Al Co Al Al Al Al Co Al Al Al Al Al Co Al Al Al Al Co Al Al Al Al Al Co Al Al Al Al Co Al Al Al Al Al Co Al Al Al Al Co Al Al Al Al Al Co Al Al Al Al Co Al Al Al Al Al Co Al Al Al Al Co Al Al Al Al Al Co Al Al Al Al Co Al Al Al Al Al Co Al Al Al Al Co Al Al Al Al Al Co Al Al Al Al Co Pd B Pd Pd B Pd Pd B Pd Pd B Pd Pd B Pd Pd B Pd Pd B Pd Pd B Pd Pd B Pd Pd B Pd Pd B Pd Pd B Pd Pd B Pd Pd B Pd Pd B Pd Pd B Pd Pd B Pd Pd B Pd Pd B Pd Pd B Pd Pd B Pd Pd B Pd Pd B Pd Pd B Pd Pd B Pd Pd B Pd Pd B Pd Pd B Pd Pd B Pd Pd B Pd Pd B Pd Pd B Pd Pd B Pd Pd B Pd Pd B Pd Pd B Pd Pd B Pd Pd B Pd Pd B Pd Pd B Pd", "substrate_atoms": 99, "positions_from_the_learned_potential_A": [[-12.34, 0.47, 7.13], [-9.78, 1.77, 7.23], [-7.5, 3.06, 7.21], [-11.1, 4.34, 7.3], [-8.64, 5.47, 7.68], [-11.72, 2.36, 8.52], [-7.72, 1.36, 9.26], [-10.78, 0.22, 9.29], [-9.61, 3.35, 9.46], [-6.6, 4.42, 9.48], [-8.68, 5.49, 10.1], [-11.77, 2.41, 11.05], [-9.31, 1.21, 11.46], [-6.9, 6.21, 11.47], [-10.63, 4.99, 11.51], [-8.17, 3.81, 11.81], [-11.27, 0.73, 12.85], [-7.28, 1.77, 13.32], [-10.36, 2.88, 13.41], [-9.17, 5.99, 13.68], [-6.15, 5.0, 13.74], [-8.21, 3.86, 14.21], [-11.3, 0.76, 15.27], [-8.82, 2.07, 15.61], [-6.29, 3.0, 15.37], [-10.29, 4.4, 15.61], [-7.78, 5.5, 15.98], [-10.86, 2.46, 16.92], [-6.96, 1.4, 17.56], [-9.71, 0.52, 17.53], [-9.05, 3.69, 17.89], [-12.0, 4.09, 18.36], [-7.82, 5.59, 18.56], [-6.21, 0.47, 7.13], [-3.65, 1.77, 7.23], [-1.37, 3.06, 7.21], [-4.98, 4.34, 7.3], [-2.51, 5.47, 7.68], [-5.59, 2.36, 8.52], [-1.59, 1.36, 9.26], [-4.65, 0.22, 9.29], [-3.48, 3.35, 9.46], [-0.48, 4.42, 9.48], [-2.55, 5.49, 10.1], [-5.64, 2.41, 11.05], [-3.18, 1.21, 11.46], [-0.78, 6.21, 11.47], [-4.5, 4.99, 11.51], [-2.05, 3.81, 11.81], [-5.15, 0.73, 12.85], [-1.15, 1.77, 13.36], [-4.21, 2.88, 13.45], [-3.11, 5.92, 13.78], [-0.05, 4.91, 13.72], [-2.11, 3.78, 14.32], [-5.17, 0.56, 15.44], [-2.76, 1.74, 15.65], [-0.25, 3.02, 15.54], [-3.98, 4.29, 15.9], [-1.56, 5.49, 16.09], [-4.74, 2.34, 17.05], [-0.45, 1.33, 17.61], [-3.09, 1.31, 18.47], [-3.64, 4.04, 18.85], [-6.22, 4.07, 17.71], [-2.09, 3.39, 17.13], [-0.08, 0.47, 7.13], [-15.9, 1.77, 7.23], [-13.62, 3.06, 7.21], [-17.23, 4.34, 7.3], [-14.76, 5.47, 7.68], [-17.85, 2.36, 8.52], [-13.85, 1.36, 9.26], [-16.91, 0.22, 9.29], [-15.74, 3.35, 9.46], [-12.73, 4.42, 9.48], [-14.81, 5.49, 10.1], [-17.9, 2.41, 11.05], [-15.43, 1.21, 11.46], [-13.03, 6.21, 11.47], [-16.76, 4.99, 11.51], [-14.3, 3.81, 11.81], [-17.4, 0.73, 12.85], [-13.33, 1.83, 13.37], [-16.49, 2.9, 13.38], [-15.25, 5.95, 13.68], [-12.29, 4.96, 13.78], [-14.36, 3.84, 14.29], [-17.45, 0.62, 15.3], [-15.03, 1.83, 15.45], [-12.62, 3.11, 15.68], [-16.35, 4.34, 15.61], [-13.74, 5.7, 16.07], [-16.77, 2.33, 16.93], [-12.41, 1.17, 18.22], [-16.05, 0.13, 17.66], [-14.63, 3.51, 17.46], [-18.21, 4.09, 17.82], [-13.91, 5.55, 18.56], [-12.67, 2.5, 31.27], [-9.22, 0.94, 30.61], [-10.37, 2.5, 29.81], [-12.66, 0.94, 28.76], [-11.5, 2.5, 27.98], [-10.37, 0.94, 27.15], [-12.66, 2.5, 26.18], [-9.21, 0.94, 25.35], [-10.38, 2.49, 24.53], [-12.67, 0.9, 23.55], [-11.59, 2.44, 22.64], [-10.41, 0.89, 21.96], [-12.79, 2.41, 20.75], [-8.6, 0.9, 19.63], [-10.29, 2.29, 19.51], [-17.26, 2.5, 31.27], [-13.81, 0.94, 30.61], [-14.97, 2.5, 29.81], [-17.26, 0.94, 28.76], [-16.09, 2.5, 27.98], [-14.96, 0.94, 27.15], [-17.25, 2.5, 26.18], [-13.8, 0.94, 25.35], [-14.95, 2.49, 24.55], [-17.22, 0.94, 23.58], [-16.03, 2.45, 22.71], [-14.9, 0.85, 21.92], [-17.28, 2.44, 20.96], [-13.7, 0.6, 20.1], [-15.05, 1.81, 19.19], [-3.48, 2.5, 31.27], [-0.03, 0.94, 30.61], [-1.18, 2.5, 29.81], [-3.47, 0.94, 28.76], [-2.31, 2.5, 27.98], [-1.18, 0.94, 27.15], [-3.47, 2.5, 26.18], [-0.02, 0.94, 25.35], [-1.17, 2.51, 24.57], [-3.43, 0.99, 23.61], [-2.3, 2.58, 22.79], [-1.22, 1.01, 21.97], [-3.53, 2.61, 21.07], [-0.21, 1.02, 20.13], [-1.25, 2.74, 19.55], [-8.07, 2.5, 31.27], [-4.62, 0.94, 30.61], [-5.78, 2.5, 29.81], [-8.07, 0.94, 28.76], [-6.9, 2.5, 27.98], [-5.77, 0.94, 27.15], [-8.06, 2.5, 26.18], [-4.61, 0.94, 25.35], [-5.77, 2.52, 24.58], [-8.06, 0.99, 23.59], [-6.84, 2.57, 22.76], [-5.72, 0.97, 22.09], [-8.07, 2.41, 21.04], [-4.58, 1.0, 20.37], [-5.83, 2.53, 19.55], [-12.67, 5.6, 31.27], [-9.22, 4.05, 30.61], [-10.37, 5.61, 29.81], [-12.66, 4.05, 28.76], [-11.5, 5.61, 27.98], [-10.37, 4.05, 27.15], [-12.66, 5.6, 26.18], [-9.21, 4.05, 25.35], [-10.36, 5.6, 24.54], [-12.72, 4.0, 23.51], [-11.52, 5.55, 22.73], [-10.34, 3.97, 21.99], [-12.67, 5.3, 20.9], [-9.08, 4.02, 20.23], [-10.33, 5.54, 19.57], [-17.26, 5.6, 31.27], [-13.81, 4.05, 30.61], [-14.97, 5.61, 29.81], [-17.26, 4.05, 28.76], [-16.09, 5.61, 27.98], [-14.96, 4.05, 27.15], [-17.25, 5.6, 26.18], [-13.8, 4.05, 25.35], [-14.95, 5.59, 24.56], [-17.19, 4.02, 23.56], [-16.08, 5.57, 22.75], [-15.02, 4.02, 21.76], [-17.37, 5.81, 21.04], [-14.04, 3.93, 19.77], [-16.22, 4.31, 19.19], [-3.48, 5.6, 31.27], [-0.03, 4.05, 30.61], [-1.18, 5.61, 29.81], [-3.47, 4.05, 28.76], [-2.31, 5.61, 27.98], [-1.18, 4.05, 27.15], [-3.47, 5.6, 26.18], [-0.02, 4.05, 25.35], [-1.16, 5.61, 24.54], [-3.51, 4.11, 23.55], [-2.34, 5.65, 22.74], [-1.14, 4.14, 21.98], [-3.45, 5.63, 20.91], [-18.18, 4.16, 20.18], [-1.24, 5.67, 19.11], [-8.07, 5.6, 31.27], [-4.62, 4.05, 30.61], [-5.78, 5.61, 29.81], [-8.07, 4.05, 28.76], [-6.9, 5.61, 27.98], [-5.77, 4.05, 27.15], [-8.06, 5.6, 26.18], [-4.61, 4.05, 25.35], [-5.77, 5.61, 24.62], [-8.05, 4.06, 23.58], [-6.89, 5.63, 22.88], [-5.79, 4.18, 21.81], [-8.0, 5.66, 21.09], [-6.49, 4.72, 19.83], [-5.18, 6.15, 18.67]], "relaxed_positions_A": [[-12.34, 0.47, 7.13], [-9.78, 1.77, 7.23], [-7.5, 3.06, 7.21], [-11.1, 4.34, 7.3], [-8.64, 5.47, 7.68], [-11.72, 2.36, 8.52], [-7.72, 1.36, 9.26], [-10.78, 0.22, 9.29], [-9.61, 3.35, 9.46], [-6.6, 4.42, 9.48], [-8.68, 5.49, 10.1], [-11.77, 2.41, 11.05], [-9.31, 1.21, 11.46], [-6.9, 6.21, 11.47], [-10.63, 4.99, 11.51], [-8.17, 3.81, 11.81], [-11.27, 0.73, 12.85], [-7.26, 1.78, 13.36], [-10.37, 2.89, 13.42], [-9.17, 6.01, 13.7], [-6.11, 4.96, 13.75], [-8.23, 3.86, 14.22], [-11.32, 0.76, 15.29], [-8.84, 2.0, 15.59], [-6.34, 3.05, 15.48], [-10.27, 4.37, 15.64], [-7.77, 5.49, 16.01], [-10.88, 2.44, 16.95], [-6.96, 1.36, 17.65], [-9.76, 0.47, 17.56], [-8.98, 3.53, 17.84], [-11.99, 4.04, 18.4], [-7.96, 5.5, 18.59], [-6.21, 0.47, 7.13], [-3.65, 1.77, 7.23], [-1.37, 3.06, 7.21], [-4.98, 4.34, 7.3], [-2.51, 5.47, 7.68], [-5.59, 2.36, 8.52], [-1.59, 1.36, 9.26], [-4.65, 0.22, 9.29], [-3.48, 3.35, 9.46], [-0.48, 4.42, 9.48], [-2.55, 5.49, 10.1], [-5.64, 2.41, 11.05], [-3.18, 1.21, 11.46], [-0.78, 6.21, 11.47], [-4.5, 4.99, 11.51], [-2.05, 3.81, 11.81], [-5.15, 0.73, 12.85], [-1.16, 1.76, 13.39], [-4.22, 2.88, 13.5], [-3.1, 5.93, 13.79], [-0.05, 4.91, 13.72], [-2.1, 3.78, 14.35], [-5.18, 0.61, 15.45], [-2.76, 1.78, 15.68], [-0.23, 3.03, 15.56], [-3.98, 4.32, 15.93], [-1.51, 5.51, 16.08], [-4.73, 2.37, 17.06], [-0.41, 1.3, 17.62], [-3.06, 1.39, 18.5], [-3.59, 4.06, 18.91], [-6.17, 4.14, 17.84], [-2.06, 3.45, 17.15], [-0.08, 0.47, 7.13], [-15.9, 1.77, 7.23], [-13.62, 3.06, 7.21], [-17.23, 4.34, 7.3], [-14.76, 5.47, 7.68], [-17.85, 2.36, 8.52], [-13.85, 1.36, 9.26], [-16.91, 0.22, 9.29], [-15.74, 3.35, 9.46], [-12.73, 4.42, 9.48], [-14.81, 5.49, 10.1], [-17.9, 2.41, 11.05], [-15.43, 1.21, 11.46], [-13.03, 6.21, 11.47], [-16.76, 4.99, 11.51], [-14.3, 3.81, 11.81], [-17.4, 0.73, 12.85], [-13.34, 1.83, 13.39], [-16.48, 2.9, 13.39], [-15.26, 5.97, 13.68], [-12.27, 4.95, 13.77], [-14.35, 3.86, 14.29], [-17.42, 0.63, 15.33], [-15.02, 1.85, 15.47], [-12.61, 3.13, 15.69], [-16.34, 4.35, 15.63], [-13.76, 5.68, 16.09], [-16.74, 2.35, 16.98], [-12.39, 1.14, 18.26], [-16.01, 0.15, 17.71], [-14.63, 3.51, 17.54], [-18.2, 4.09, 17.87], [-13.87, 5.53, 18.62], [-12.66, 2.49, 31.35], [-9.2, 0.94, 30.69], [-10.36, 2.49, 29.89], [-12.65, 0.94, 28.84], [-11.48, 2.49, 28.06], [-10.35, 0.94, 27.22], [-12.64, 2.49, 26.26], [-9.19, 0.94, 25.43], [-10.35, 2.49, 24.58], [-12.66, 0.9, 23.62], [-11.57, 2.46, 22.74], [-10.41, 0.92, 22.01], [-12.76, 2.42, 20.82], [-8.61, 0.86, 19.65], [-10.26, 2.29, 19.54], [-17.25, 2.49, 31.35], [-13.8, 0.94, 30.69], [-14.95, 2.49, 29.89], [-17.24, 0.94, 28.84], [-16.08, 2.49, 28.06], [-14.95, 0.94, 27.22], [-17.24, 2.49, 26.26], [-13.79, 0.94, 25.43], [-14.93, 2.49, 24.61], [-17.19, 0.94, 23.66], [-16.03, 2.46, 22.79], [-14.9, 0.87, 21.96], [-17.29, 2.46, 21.05], [-13.69, 0.62, 20.13], [-15.05, 1.83, 19.27], [-3.46, 2.49, 31.35], [-0.01, 0.94, 30.69], [-1.17, 2.49, 29.89], [-3.46, 0.94, 28.84], [-2.29, 2.49, 28.06], [-1.16, 0.94, 27.22], [-3.45, 2.49, 26.26], [-0.0, 0.94, 25.43], [-1.14, 2.5, 24.63], [-3.42, 0.96, 23.68], [-2.3, 2.56, 22.86], [-1.22, 0.98, 22.02], [-3.5, 2.54, 21.12], [-0.16, 0.98, 20.23], [-1.19, 2.69, 19.56], [-8.06, 2.49, 31.35], [-4.61, 0.94, 30.69], [-5.76, 2.49, 29.89], [-8.05, 0.94, 28.84], [-6.89, 2.49, 28.06], [-5.76, 0.94, 27.22], [-8.05, 2.49, 26.26], [-4.6, 0.94, 25.43], [-5.75, 2.5, 24.64], [-8.06, 0.96, 23.64], [-6.85, 2.51, 22.85], [-5.7, 0.93, 22.1], [-8.05, 2.41, 21.06], [-4.55, 0.9, 20.37], [-5.72, 2.49, 19.56], [-12.66, 5.6, 31.35], [-9.2, 4.04, 30.69], [-10.36, 5.6, 29.89], [-12.65, 4.04, 28.84], [-11.48, 5.6, 28.06], [-10.35, 4.04, 27.22], [-12.64, 5.6, 26.26], [-9.19, 4.05, 25.43], [-10.33, 5.59, 24.6], [-12.67, 4.01, 23.61], [-11.48, 5.55, 22.81], [-10.34, 3.97, 21.97], [-12.7, 5.35, 21.04], [-9.03, 4.09, 20.11], [-10.45, 5.61, 19.63], [-17.25, 5.6, 31.35], [-13.8, 4.04, 30.69], [-14.95, 5.6, 29.89], [-17.24, 4.04, 28.84], [-16.08, 5.6, 28.06], [-14.95, 4.04, 27.22], [-17.24, 5.6, 26.26], [-13.79, 4.05, 25.43], [-14.92, 5.58, 24.62], [-17.19, 4.03, 23.63], [-16.03, 5.58, 22.84], [-15.02, 4.01, 21.82], [-17.37, 5.77, 21.16], [-13.99, 3.96, 19.86], [-16.21, 4.33, 19.25], [-3.46, 5.6, 31.35], [-0.01, 4.04, 30.69], [-1.17, 5.6, 29.89], [-3.46, 4.04, 28.84], [-2.29, 5.6, 28.06], [-1.16, 4.04, 27.22], [-3.45, 5.6, 26.26], [-0.0, 4.05, 25.43], [-1.12, 5.6, 24.57], [-3.5, 4.08, 23.62], [-2.34, 5.62, 22.81], [-1.17, 4.12, 21.98], [-3.49, 5.53, 20.98], [-18.19, 4.16, 20.23], [-1.22, 5.69, 19.16], [-8.06, 5.6, 31.35], [-4.61, 4.04, 30.69], [-5.76, 5.6, 29.89], [-8.05, 4.04, 28.84], [-6.89, 5.6, 28.06], [-5.76, 4.04, 27.22], [-8.05, 5.6, 26.26], [-4.6, 4.05, 25.43], [-5.75, 5.6, 24.65], [-8.05, 4.05, 23.64], [-6.86, 5.6, 22.91], [-5.85, 4.07, 21.86], [-8.04, 5.69, 21.18], [-7.2, 4.08, 19.85], [-5.03, 6.2, 18.53]], "largest_force_eV_per_A": 0.036}, "notes_on_the_results": {"known_limit": "The crystals have begun to react or mix, which the values include, where atoms have lost at least half of their shortest bonds to their own crystal and are bonded to the other: 1 Pd of Pd₂B (from B to Al). Where a line on other endings gives only their values, their warnings weren't printed. Such an ending may have a field, charge in its bands, next to no gap or rearranged atoms, as about half of those in a test of junctions did.", "warnings": ["The interface has rearranged, moving an atom of Co in Co₂Al₉ by 2.4 Å and an atom of B in Pd₂B by 2.6 Å. The work includes that, and another search could end elsewhere."]}, "run_times": ["structure search with the learned potential PET-MAD and D3 (219 atoms): 435 s on 16 vCPUs (Intel Xeon).", "r²SCAN+rVV10 relaxation of a slab in our DFT code, 5 runs (99 to 219 atoms): 127 to 1,207 s each on 16 vCPUs (AMD EPYC).", "r²SCAN+rVV10 single point of a slab in our DFT code, 5 runs (99 to 219 atoms): 64 to 460 s each on 16 vCPUs (AMD EPYC, Intel Xeon)."]}